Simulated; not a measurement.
{"material": "amorphous Si₇₆Al₂₄ oxide", "family": "silicate glasses and oxynitrides", "design": {"base": "Si", "second": "Al", "second_percent": 24, "third": null, "third_percent": 0, "fourth": null, "fourth_percent": 0, "nitrogen": 0}, "nominal_atomic_percent": {"Al": 8.33, "O": 65.28, "Si": 26.39}, "method": "One cell of this glass, which learned potentials quenched from the melt and DFT then relaxed. One cell's values scatter about the glass's. Springs kept the hot anions from pairing. So fast a quench leaves more disorder than a real glass has, and the composition may really crystallise or unmix. VASP then calculated the cells in r²SCAN+rVV10 at one k-point, without spin. A learned potential proposes how the ions follow a strain or a field, and directions in which it slides are pinned. That can leave one cell's modulus a fifth too high. The moduli are Voigt's averages, an upper bound. Neighbours are counted within 1.32 times the cation's usual distance to its three nearest anions, and their means are over the cations. The mean bond length averages each kind of bond's median. The formation energy is from the elements' crystals and molecules, with no correction. The electrons' responses are plain r²SCAN's. The spectrum is of independent electrons on a finer mesh, with the empty bands raised by HSE06's shift. Tauc's line is fitted where α is 30,000 to 200,000 per cm, and no gap is given where it ends well below the cells' lowest transitions. The index is at 633 nm, from ε∞ in a finite field, with that spectrum's dispersion.", "check_against_measurements": {"summary": "Against measurements on dense films and bulk glasses of oxides and oxynitrides, this method's mean error, and its root-mean-square error in a change, were: density 1% low and 5% (45 cases); Young's modulus 18% low and 21% (29 cases); index 1% high and 3% (34 cases); dielectric constant κ 3% low and 37% (76 cases); Tauc gap 13% low and 23% (31 cases, and 1 with no value). Over amorphous materials of all sorts, they were 1% high and 2% for 50 bond lengths, and 1% high and 13% for 53 coordination numbers. No formation energy or thermal conductivity was compared.", "properties": {"density": {"bar": "met", "least_change_taken_as_resolved": "12%"}, "Young's modulus": {"bar": "missed, with an error in a change of 21% (23% among films), against a bar of 11% and 64% for predicting no change", "least_change_taken_as_resolved": "26%"}, "refractive index": {"bar": "missed, with an error in a change of 4.1% among films, against a bar of 3.5% and 19% for predicting no change", "least_change_taken_as_resolved": "7%"}, "dielectric constant κ": {"bar": "missed, with an error in a change of 37% (45% among films), against a bar of 15% and 90% for predicting no change", "least_change_taken_as_resolved": "45%"}, "Tauc gap": {"bar": "missed, with an error in a change of 23%, against a bar of 9% and 39% for predicting no change", "least_change_taken_as_resolved": "26%"}, "mean bond length": {"bar": "missed, with an error in a change of 2.7% among films, against a bar of 2% and 22% for predicting no change", "least_change_taken_as_resolved": "4%"}, "mean coordination number": {"bar": "missed, with an error in a change of 13% (15% among films), against a bar of 10% and 69% for predicting no change", "least_change_taken_as_resolved": "17%"}}}, "atoms_in_the_cell": {"Al": 8, "O": 64, "Si": 26}, "density_g_per_cm3": 2.242, "youngs_modulus_gpa": 64.098, "mean_coordination": 3.971, "mean_bond_length_angstrom": 1.638, "formation_energy_ev_per_atom": -3.0, "static_dielectric_constant": 4.404, "refractive_index": 1.474, "tauc_gap_ev": 7.069, "bulk_modulus_gpa": 40.469, "shear_modulus_gpa": 25.929, "electronic_dielectric_constant": 2.149, "hse06_gap_between_levels_at_gamma_ev": 6.216, "failures": [], "structure_from_the_learned_potential": {"cubic_cell_side_angstrom": 11.359, "positions_angstrom": {"Al": [[3.377, 3.73, 0.079], [11.02, 8.155, 0.404], [2.182, 8.737, 1.123], [4.405, 2.486, 4.21], [11.254, 4.085, 4.407], [8.723, 7.47, 3.663], [6.927, 6.121, 9.673], [3.363, 0.469, 6.431]], "O": [[7.754, 10.577, 4.668], [9.889, 11.271, 8.875], [6.395, 9.408, 6.709], [4.894, 3.418, 0.76], [10.08, 6.869, 1.04], [5.753, 2.672, 3.196], [8.261, 2.052, 8.704], [4.509, 7.698, 7.492], [3.429, 7.762, 1.748], [5.316, 9.596, 4.363], [5.377, 9.624, 9.117], [0.503, 8.756, 1.957], [7.671, 7.453, 8.856], [2.534, 0.537, 9.451], [9.441, 0.5, 3.063], [3.962, 10.36, 7.078], [10.27, 9.354, 10.808], [6.07, 3.136, 7.718], [1.009, 4.702, 3.317], [7.752, 6.139, 0.025], [7.231, 4.082, 1.559], [2.723, 6.741, 9.109], [1.328, 7.548, 11.282], [1.784, 0.241, 5.753], [0.156, 2.646, 10.322], [0.694, 0.509, 3.308], [10.57, 2.579, 4.094], [7.95, 6.343, 2.651], [7.578, 4.584, 9.269], [8.538, 3.935, 6.932], [9.43, 9.234, 3.044], [0.526, 0.317, 11.228], [2.836, 2.784, 3.577], [9.995, 8.777, 8.226], [6.656, 1.48, 1.077], [2.459, 10.032, 0.05], [7.457, 11.16, 9.76], [5.103, 0.921, 9.548], [10.868, 4.735, 5.888], [5.566, 6.253, 1.428], [5.629, 10.567, 0.139], [9.933, 4.514, 11.077], [10.889, 2.069, 1.539], [3.39, 3.03, 9.872], [0.449, 9.583, 4.467], [4.34, 0.745, 4.901], [5.238, 6.249, 9.617], [3.715, 1.991, 7.549], [0.83, 10.001, 9.223], [10.655, 4.286, 8.463], [3.459, 5.221, 2.66], [9.355, 1.256, 10.988], [1.015, 5.119, 10.258], [9.524, 6.39, 7.283], [2.077, 3.51, 1.167], [10.463, 7.272, 3.929], [7.505, 8.015, 4.74], [7.393, 10.491, 2.064], [2.824, 10.327, 3.664], [4.916, 0.017, 2.461], [4.551, 3.486, 5.581], [3.253, 5.671, 0.11], [4.07, 4.947, 7.669], [9.931, 6.76, 9.861]], "Si": [[10.759, 1.438, 3.012], [9.223, 7.393, 8.5], [6.167, 11.345, 1.434], [5.022, 9.256, 7.577], [8.715, 0.784, 9.574], [4.626, 3.517, 7.133], [1.435, 10.899, 4.36], [6.748, 9.357, 5.144], [11.103, 4.151, 9.988], [6.099, 2.906, 1.663], [11.015, 8.68, 3.407], [9.892, 4.821, 7.13], [9.427, 6.027, 11.218], [5.883, 10.903, 9.944], [8.491, 10.615, 3.229], [4.373, 10.792, 3.848], [10.567, 9.858, 9.29], [3.963, 6.272, 1.568], [7.604, 3.428, 8.17], [7.067, 5.676, 1.535], [1.625, 10.891, 10.337], [2.043, 6.307, 10.483], [2.312, 4.006, 2.682], [10.9, 1.578, 0.011], [4.179, 6.406, 8.432], [3.69, 1.619, 9.223]]}}, "structure_relaxed_by_dft": {"cubic_cell_side_angstrom": 11.342, "positions_angstrom": {"Al": [[3.382, 3.734, 0.061], [10.997, 8.15, 0.402], [2.174, 8.723, 1.133], [4.386, 2.477, 4.193], [11.252, 4.087, 4.404], [8.713, 7.454, 3.666], [6.913, 6.129, 9.661], [3.36, 0.474, 6.423]], "O": [[7.74, 10.57, 4.668], [9.884, 11.268, 8.852], [6.387, 9.408, 6.711], [4.893, 3.404, 0.742], [10.067, 6.863, 1.045], [5.739, 2.669, 3.187], [8.238, 2.059, 8.709], [4.497, 7.687, 7.47], [3.411, 7.743, 1.766], [5.309, 9.582, 4.363], [5.352, 9.602, 9.11], [0.5, 8.749, 1.957], [7.658, 7.458, 8.844], [2.535, 0.545, 9.451], [9.42, 0.511, 3.057], [3.949, 10.346, 7.063], [10.255, 9.354, 10.788], [6.059, 3.138, 7.684], [0.999, 4.69, 3.285], [7.739, 6.131, 0.02], [7.228, 4.074, 1.548], [2.71, 6.739, 9.093], [1.322, 7.547, 11.267], [1.779, 0.252, 5.751], [0.155, 2.629, 10.304], [0.683, 0.501, 3.3], [10.562, 2.584, 4.104], [7.928, 6.347, 2.644], [7.559, 4.596, 9.241], [8.529, 3.928, 6.911], [9.42, 9.218, 3.057], [0.532, 0.308, 11.232], [2.816, 2.752, 3.551], [9.992, 8.766, 8.205], [6.655, 1.469, 1.074], [2.472, 10.011, 0.057], [7.452, 11.127, 9.737], [5.105, 0.919, 9.532], [10.893, 4.719, 5.898], [5.553, 6.235, 1.41], [5.622, 10.537, 0.141], [9.921, 4.504, 11.076], [10.875, 2.081, 1.544], [3.398, 3.043, 9.834], [0.449, 9.563, 4.476], [4.335, 0.747, 4.894], [5.223, 6.246, 9.605], [3.715, 1.981, 7.531], [0.842, 9.99, 9.208], [10.624, 4.273, 8.463], [3.462, 5.184, 2.647], [9.342, 1.239, 10.982], [1.015, 5.109, 10.242], [9.508, 6.378, 7.27], [2.076, 3.494, 1.138], [10.453, 7.244, 3.929], [7.503, 8.002, 4.749], [7.386, 10.46, 2.063], [2.815, 10.31, 3.658], [4.908, 0.016, 2.457], [4.503, 3.483, 5.561], [3.244, 5.667, 0.107], [4.05, 4.943, 7.653], [9.918, 6.752, 9.85]], "Si": [[10.74, 1.444, 3.014], [9.211, 7.386, 8.485], [6.163, 11.316, 1.433], [5.007, 9.244, 7.567], [8.702, 0.783, 9.561], [4.606, 3.513, 7.114], [1.427, 10.885, 4.36], [6.741, 9.346, 5.146], [11.087, 4.138, 9.984], [6.097, 2.896, 1.653], [11.005, 8.66, 3.413], [9.886, 4.811, 7.12], [9.413, 6.019, 11.208], [5.877, 10.878, 9.93], [8.481, 10.601, 3.23], [4.365, 10.776, 3.844], [10.559, 9.853, 9.268], [3.952, 6.256, 1.568], [7.589, 3.429, 8.153], [7.056, 5.669, 1.525], [1.631, 10.873, 10.333], [2.032, 6.303, 10.467], [2.302, 3.981, 2.657], [10.886, 1.57, 0.023], [4.165, 6.4, 8.415], [3.693, 1.619, 9.207]]}}, "run_times": ["melt and quench on the learned potential PET-MAD-S 1.6, 6 runs (98 atoms): 2,923 to 3,448 s each on 4 vCPUs (Intel Xeon).", "r²SCAN+rVV10 relaxation in VASP, 6 runs (98 atoms): 267 to 419 s each on 16 vCPUs (AMD EPYC, Intel Xeon).", "r²SCAN response to a field in VASP, 4 runs (98 atoms): 733 to 1,367 s each on 16 vCPUs (AMD EPYC, Intel Xeon).", "r²SCAN+rVV10 force constants in VASP, 4 runs (98 atoms): 367 to 685 s each on 16 vCPUs (AMD EPYC, Intel Xeon).", "r²SCAN+rVV10 elastic constants in VASP, 6 runs (98 atoms): 720 to 1,055 s each on 16 vCPUs (AMD EPYC, Intel Xeon).", "HSE06 levels in VASP, 4 runs (98 atoms): 103 to 165 s each on 16 vCPUs (AMD EPYC, Intel Xeon).", "r²SCAN optical spectrum in VASP, 4 runs (98 atoms): 388 to 696 s each on 16 vCPUs (AMD EPYC, Intel Xeon).", "r²SCAN response to a field in VASP (again, by damped steps, as the Born charges had missed their sum rule), 3 runs (98 atoms): 892 to 2,773 s each on 16 vCPUs (AMD EPYC, Intel Xeon)."]}